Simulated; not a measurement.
{"formula": "EuSbO2I", "space_group": "Cmcm", "property": "Mössbauer parameters", "of": {"nucleus": "151Eu"}, "method": {"name": "r²SCAN", "program": "dft", "known_error": "In our tests its isomer shifts missed 26 measured ones by 1.3 mm/s on average, of a range of 14."}, "notes": ["The parameters are for atoms at rest. Velocities are for the γ ray of 21.54 keV. The coupling is eQVzz, for the ground level's tabulated quadrupole moment Q of +903 mb (Stone, IAEA, INDC(NDS)-0833, 2021).", "The isomer shift is against EuF₃, from the density at the nucleus by a straight line that is fitted to the measured shifts of 26 sites. It spreads the shifts of Eu(II) about half as widely again as they are measured. For Eu(III) it has held only in oxides and a fluoride. Beside Cl and Br, r²SCAN left that ion partly divalent, and its shift 4 mm/s too low. We haven't compared this nucleus's calculated couplings with measured ones.", "Spin–orbit coupling is left out, which can move the gradients at and beside Eu, Sb and I. In our tests it moved some heavy elements' by next to nothing, and Bi's in Bi₂Se₃ by over half.", "The gradients are those of the magnetic state, whose order, uneven filling of the orbitals or slight distortion can give a site a gradient or an asymmetry that the structure's symmetry forbids.", "The remaining notes are on the crystal's structure and ground state.", "r²SCAN can make the volume of a compound of divalent Eu 5% too small.", "r²SCAN puts europium's filled 4f states too high, so the real gap may be much wider than r²SCAN's.", "The ground state's two gaps alone don't show whether spin–orbit coupling has inverted the bands.", "With spin–orbit coupling a gap in r²SCAN is usually too narrow, unless the bands are inverted, so it needn't be nearer the real one than the gap without.", "r²SCAN can choose the wrong magnetic order, or give one to a crystal that really has none."], "caution": "The crystal's structure or ground state is in some doubt; see the notes after the results.", "structure": {"cell": {"a": 5.788, "b": 13.616, "c": 5.554}, "sites": [["Eu", "4c", 0, 0.1003, 0.25], ["Sb", "4c", 0, 0.4313, 0.25], ["O", "8e", 0.2768, 0, 0], ["I", "4c", 0, 0.7555, 0.25]], "relaxed_in": "r²SCAN", "starting_structure": "a calculated one, made by putting other elements into a structure from the Materials Project or the Crystallography Open Database and relaxing it with the learned potential PET-OMat"}, "values": {"sites": {"Eu": {"isomer_shift_mm_per_s": -13.1, "quadrupole_coupling_mm_per_s": 7.47, "Vzz_1e21_V_per_m2": 5.95, "asymmetry": 0.45, "Vzz_axis": "along b"}}}, "ground_state": {"method": "r²SCAN", "program": "dft", "energy_above_hull_meV_per_atom": 0, "magnetic_order": "ferromagnetic"}, "notes_on_the_results": {"notes": ["No hyperfine field is given, since in our tests at Eu and Gd its contact part was 3 to 8 times the whole measured field.", "The remaining notes are on the crystal's structure and ground state.", "Going by its formulas, the lowest mixture of competing phases holds more trivalent Eu than the crystal does. r²SCAN binds that ion too weakly, and so puts the crystal too low against that mixture."]}, "run_times": {"this_property": ["r²SCAN single point with electric field gradients (10 atoms, 240 k-points, spin-polarised): 27 s on 16 vCPUs (Intel Xeon)."]}}